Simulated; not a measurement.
{"molecule": "SnH3(tBu)", "what": "The cross section and rate for the ionisation of (tert-butyl)trihydridotin by electrons, with its polarisability, in the gas", "formula": "C4H12Sn", "ligands": {"tBu": "tert-butyl"}, "about": "Each species is calculated as one molecule in vacuum, in its lowest form found. Molecules are chosen to fill series, and some have never been made.", "series": ["The ions of MH3(tBu), in the gas", "The ions of Sn(tBu)X3, in the gas", "The ions of SnH3X, in the gas", "The ions of SnHₙ(tBu), in the gas"], "method": {"structure": "The lowest form found of the neutral, a singlet, from starts that the learned potential OrbMol-v2 proposed. It was relaxed in ωB97X-D3(BJ), in PySCF.", "cross_section": "The binary-encounter-Bethe (BEB) model of Kim and Rudd (Phys. Rev. A 50, 3954), a formula with no fitted constant, on the binding and kinetic energies of Hartree–Fock orbitals from PySCF 2.15.1. Those are in def2-TZVP. The level with the largest share (96%) of the orbital that ωB97X-D3(BJ)'s ion lacks is moved to ωB97M-V's vertical ionisation energy, as is any that lies above that, and the others keep Hartree–Fock's energies, which are often too deep. The rates depend strongly on those levels, so they're rougher than the peak. It's the total over all the ions that a collision gives, but leaves out excitation followed by autoionisation. Orbitals of like energies are listed together. Atoms beyond Ne have that basis uncontracted, and SBKJC core potentials, after Huo and Kim (Chem. Phys. Lett. 319, 576). Ionisation from those cores is left out.", "on_G₀W₀'s_levels": "The same sum, on ωB97X-D3(BJ)'s orbitals in that basis, with their binding energies from PySCF's G₀W₀ (density-fitted, by analytic continuation), and with no level moved. Each estimates a band of the photoelectron spectrum, without spin–orbit coupling, though beyond about 20 eV a real band often breaks up into satellites. Levels that DFT puts deeper than 40 eV only keep DFT's energies, and are marked so. A level's make-up is Löwdin's, in the free atoms' orbitals.", "dipole_and_polarisability": "ωB97M-V without its VV10 term, in PySCF, with all electrons in x2c-TZVPPall and diffuse functions. The polarisability is the electronic part alone, from the dipole in small static fields."}, "checks_against_measurements": ["On 13 measured peak cross sections of main-group molecules (etchants, CO2 and halides of Si, Ga, Ge and Sn), BEB on Hartree–Fock's levels is off by a mean of 1.54 Å² (20.6%), and it misses the limits that were set beforehand (20% in values, 50% in their differences, and 85% of those with the right sign). Its mean signed error is -9.8%, and its largest is 3.71 Å². Its differences between related molecules are 38% off, and 10 of the 11 that are clearly not zero have the right sign. On those 13, BEB on G₀W₀'s levels is off by 22.7%, and misses the limits too. On 7 more (alcohols, oxides of nitrogen and C2H2), which are too few to judge, the two are off by 12.5% and 20.6%, or 16.1% and 19.5% with a rough value for SiMe4.", "The rates, and the cross sections away from the peak, aren't checked.", "On 240 measured photoelectron bands up to 20 eV, of 50 small closed-shell molecules with no metal (matched in order), G₀W₀ is off by a mean of 0.24 eV (1.6%) and at most 1.0 eV, which passes the limit of 3% that was set beforehand. On 58 measured first bands of closed shells, many with heavy atoms, G₀W₀ is off by a mean of 0.15 eV (1.3%) and at most 0.5 eV, which passes the limit of 3% that was set beforehand. Radicals' aren't checked.", "On 16 measured polarisabilities (of hydrides, halides, three metallocenes and OsO4), ωB97M-V is off by a mean of 0.31 Å³ (3.6%), which passes the limit of 6% that was set beforehand, as do its trends. It had no case like this one, so this counts as unchecked."], "vertical_ionisation_energy_eV": {"ωB97M-V": 9.17, "PBE0-D3(BJ)": 9.02, "r²SCAN-D4": 8.9, "B2GP-PLYP-D3(BJ)": 9.18, "CCSD(T)": 9.29}, "Hartree–Fock_orbitals_[binding_eV,kinetic_eV,electrons]": [[9.9, 26.1, 2, "moved to the ionisation energy"], [11.9, 13.3, 4], [12.8, 33.8, 4], [14.1, 28.3, 2], [14.7, 26.4, 4], [16.1, 19.1, 2], [16.3, 25.6, 4], [18.2, 16.9, 2], [20.5, 30.6, 2], [25.4, 34.6, 4], [29.4, 34.1, 2], [305.5, 435.9, 8]], "BEB_cross_section_Å²": {"10 eV": 0.151, "12 eV": 0.548, "15 eV": 2.19, "20 eV": 5.89, "30 eV": 11.2, "50 eV": 15.1, "70 eV": 15.7, "100 eV": 15.0, "200 eV": 11.5, "500 eV": 6.6, "1000 eV": 3.96}, "its_peak": {"eV": 68, "Å²": 15.7}, "BEB_rate_coefficient_for_Maxwellian_electrons_m³_per_s": {"kT = 2 eV": {"value": 3.9e-16, "with_the_methods'_highest_and_lowest_ionisation_energies": [3.7e-16, 4.3e-16]}, "kT = 3 eV": {"value": 3.2e-15, "with_the_methods'_highest_and_lowest_ionisation_energies": [3.1e-15, 3.4e-15]}, "kT = 5 eV": {"value": 2.1e-14, "with_the_methods'_highest_and_lowest_ionisation_energies": [2.1e-14, 2.2e-14]}, "kT = 10 eV": {"value": 1.1e-13, "with_the_methods'_highest_and_lowest_ionisation_energies": [1.1e-13, 1.1e-13]}}, "on_G₀W₀'s_levels": {"G₀W₀_levels_[binding_eV,kinetic_eV,electrons,make-up]": [[9.5, 26.8, 2, "50% C 2p, 26% H 1s"], [11.5, 13.9, 4, "61% H 1s, 33% Sn 5p"], [12.0, 34.3, 4, "73% C 2p, 24% H 1s"], [13.3, 29.0, 2, "57% C 2p, 42% H 1s"], [13.9, 26.7, 4, "60% C 2p, 37% H 1s"], [15.1, 20.3, 2, "43% C 2p, 37% H 1s"], [15.2, 26.2, 4, "67% C 2p, 27% H 1s"], [16.8, 20.2, 2, "34% C 2p, 32% H 1s"], [18.4, 27.4, 2, "35% C 2p, 26% H 1s"], [22.4, 35.5, 4, "48% C 2s, 33% H 1s"], [25.3, 34.7, 2, "65% C 2s"], [279.5, 435.5, 8, "99% C 1s", "DFT's"]], "BEB_cross_section_Å²": {"10 eV": 0.084, "12 eV": 0.573, "15 eV": 2.63, "20 eV": 6.89, "30 eV": 12.6, "50 eV": 16.7, "70 eV": 17.2, "100 eV": 16.3, "200 eV": 12.5, "500 eV": 7.1, "1000 eV": 4.25}, "its_peak": {"eV": 66, "Å²": 17.2}, "BEB_rate_coefficient_for_Maxwellian_electrons_m³_per_s": {"kT = 2 eV": 4.2e-16, "kT = 3 eV": 3.6e-15, "kT = 5 eV": 2.4e-14, "kT = 10 eV": 1.3e-13}, "agreement": "Its first level, at 9.49 eV, is 3% above ωB97M-V's vertical ionisation energy without its spin–orbit shift. Its peak is 10% above that on Hartree–Fock's levels, and its rate at kT = 3 eV is 14% above theirs."}, "in_ωB97M-V": {"dipole_moment_D": 0.92, "mean_polarisability_Å³": 14.0}, "atoms_in_ωB97X-D3(BJ)_Å": "Sn 0.000 0.000 0.000; H -1.017 1.061 -0.873; H 0.429 0.736 1.482; H 1.419 -0.283 -0.910; C -0.083 -2.782 1.154; C -1.019 -1.855 0.369; C -2.285 -1.567 1.184; C -1.388 -2.490 -0.977; H 0.205 -2.346 2.124; H 0.842 -2.999 0.593; H -0.581 -3.748 1.359; H -2.832 -2.506 1.391; H -2.049 -1.102 2.156; H -2.974 -0.895 0.646; H -2.055 -1.840 -1.566; H -0.494 -2.700 -1.588; H -1.915 -3.449 -0.819", "run_times": ["ωB97X-D3(BJ) relaxations of a neutral species, with its vibrations, and its single points in four functionals and with spin–orbit coupling, and its ions at that structure, its Hartree–Fock orbitals and its dipole in small fields, in PySCF (17 atoms): 660 s on 8 vCPUs (AMD EPYC).", "ωB97X-D3(BJ) single points of a neutral and its cation, with the neutral's Hartree–Fock orbitals and G0W0 levels, in PySCF (17 atoms): 83 s on 4 vCPUs (Intel Xeon)."]}